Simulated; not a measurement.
{"formula": "La2SiO4(CN2)", "space_group": "P2_1/c", "property": "large polarons", "method": {"name": "r²SCAN, by Fröhlich's model and Feynman's solution of it, from the band masses, the Born charges and the vibrations at Γ", "program": "dft", "known_error": "In our tests on six simple semiconductors and halides, the electrons' coupling lay within 20% of the value that follows from measurements in five (listed by Devreese, arXiv:cond-mat/0004497) and was half of it in CuCl (whose measured phonon we took from memory), and holes, edges of d or f bands and compounds of Pb, Bi or Po weren't tested."}, "notes": ["Masses are in electron masses, at the polar phonons' energy from each band edge, and α is the Fröhlich coupling. The model leaves out short-range forces, which can trap a carrier whatever its α.", "Here k is in the reciprocal vectors of the cell that is given.", "The remaining notes are on the crystal's structure and ground state.", "The gap in r²SCAN is typically 20 to 30% too narrow, by our tests."], "structure": {"cell": {"a": 6.521, "b": 12.83, "c": 6.663, "beta": 105.29}, "sites": [["La", "4e", 0.0296, 0.1455, 0.3288], ["La", "4e", 0.4128, 0.5987, 0.7188], ["Si", "4e", 0.0919, 0.0994, 0.811], ["C", "4e", 0.4736, 0.6524, 0.2337], ["O", "4e", 0.0246, 0.6656, 0.5425], ["O", "4e", 0.1062, 0.5517, 0.8704], ["O", "4e", 0.222, 0.18, 0.7022], ["O", "4e", 0.2536, 0.007, 0.9122], ["N", "4e", 0.3708, 0.7048, 0.3266], ["N", "4e", 0.4261, 0.0982, 0.3593]], "relaxed_in": "r²SCAN", "starting_structure": "a calculated one from the Materials Project"}, "values": {"electron_frohlich_coupling": null, "electron_polaron_binding_meV": null, "electron_polaron_mass_m_e": null, "hole_frohlich_coupling": null, "hole_polaron_binding_meV": null, "hole_polaron_mass_m_e": null, "mean_longitudinal_polar_phonon_meV": 51}, "ground_state": {"method": "r²SCAN", "program": "dft", "energy_above_hull_meV_per_atom": 0, "magnetic_order": "none"}, "notes_on_the_results": {"notes": ["ε∞ is 3.87 and ε₀ is 15.4, and 1/ε∞ − 1/ε₀, as a mean over directions, is 0.193. The longitudinal polar modes that screen most lie between 32 and 122 meV. One mean stands for them only roughly.", "Electrons, at the zone-boundary point k = (0.5, 0, 0): the conductivity mass is 11, and α uses ⟨√m⟩² = 17, over 2 bands. Summed over the polar modes, α is 13.77, and with a mean phonon of 51 meV the length √(ħ/2mω) is 2.1 Å. The polaron is bound by 1170 meV, and its mass is 5200. The bands' mixing, which is left out, would make the polaron heavier. By direction and band, the masses run from about 6.5 to 53 or more, so one mass stands for them only roughly. The polaron's binding and mass are unsure, since so strongly coupled a carrier may well trap itself and hop, which a large polaron's model doesn't describe. None of these numbers for the electrons counts as a value, since in r²SCAN another valley at a point near k = (0.19, 0, 0.44), or a flat stretch of the band, lies within 0.05 eV of their edge, and the model leaves that out.", "Holes, at the zone-boundary point k = (0.5, 0, 0): the conductivity mass is 1.5, and α uses ⟨√m⟩² = 2.0. Summed over the polar modes, α is 4.66, and with a mean phonon of 51 meV the length √(ħ/2mω) is 6.1 Å. The polaron is bound by 255 meV, and its mass is 7.1. With the band's anisotropy, the coupling is taken to add to the polaron's mass as α = 5.36 would in a round band. By direction and band, the masses run from about 0.92 to 9.1 or more, so one mass stands for them only roughly. None of these numbers for the holes counts as a value, since in r²SCAN another valley at a point near k = (0.45, 0, −0.41), or a flat stretch of the band, lies within 0.05 eV of their edge, and the model leaves that out."]}, "run_times": {"this_property": ["r²SCAN DFPT Γ-point phonons, permittivity and Born charges with their ground state (40 atoms, 18 k-points, further k-points of its own for the field's response): 3.2 min on 16 vCPUs (Intel Xeon).", "r²SCAN single point with band energies, 4 runs (40 atoms, 18 k-points): from 8 s (bands at 10 k-points) to 51 s (bands at 105 k-points) on 16 vCPUs (Intel Xeon), summing to 1.7 min.", "Together these used 78 vCPU-minutes."]}}